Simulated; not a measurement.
{"formula": "Ra2B5O9I", "space_group": "Pnn2", "property": "point defect", "of": {"defect": "interstitial I"}, "method": {"name": "r²SCAN supercell at one k-point, searched from several starting structures in PBEsol, corrected for its size, and set against HSE06's band edges", "program": "VASP 6.6.1, with our DFT code for the band edges and the permittivity, and pydefect 0.10.1 for the correction", "known_error": "This sort of defect wasn't checked systematically, but donors' levels deeper than 0.1 eV were 0.4 eV from measured ones on average, and anion vacancies' 0.6 eV; formation energies were 0.5 eV off for Schottky and Frenkel pairs, nearly all in halides, and a like calculation of neutral oxygen vacancies was 0.8 eV off."}, "notes": ["Charges from +3 to −1 were calculated, in a supercell of 136 atoms whose images lie 13.5 Å apart. There, at one mean-value k-point, away from Γ, VASP relaxed 22 defect structures with PBEsol, and then, with r²SCAN, the best at each charge that the defect held. A relaxation stops, often at its first step in the second functional, once it is predicted to gain under 4 meV more in the first or 8 meV in the second, and that gain is counted. One that runs out of steps may have up to 50 meV left. The size correction (after Kumagai and Oba) uses a static permittivity of 6.8 to 7.4 by axis.", "The band edges are HSE06's, by our DFT code, 5.3 eV apart. Aligned by the mean electrostatic potential, HSE06's valence-band top lies 0.50 eV below r²SCAN's, and its conduction-band bottom 0.17 eV above r²SCAN's, whose gap is 4.68 eV with the supercell's settings. These values leave out spin–orbit coupling, which narrows the ground state's gap by 0.15 eV. Unless it is said below, a deep level stays put while those edges move, so its depth changes by that edge's shift.", "Each charge's spin was chosen at a k-point that splits degenerate levels, and in PBEsol unless another came close there, so a higher one may be the true one. Only its likeliest places were calculated, so a lower one may have been missed. Only the nearest neighbours are listed, so longer bonds may be left out.", "The remaining notes are on the crystal's structure and ground state.", "Nearly all the compounds of Ra from which the hull is built are copies of like elements' compounds, so a missing competing phase is likelier than usual.", "The gap in r²SCAN is typically 20 to 30% too narrow, by our tests.", "With spin–orbit coupling a gap in r²SCAN is usually too narrow, so it needn't be nearer the real one than the gap without."], "caution": "Some of these results are doubtful; see the notes after them.", "values": {"stable_charges": null, "transition_levels": null, "formation_energy_with_fermi_level_at_valence_band_top_eV": null, "formation_energy_with_fermi_level_in_mid_gap_eV": null}, "structure": {"cell": {"a": 12.027, "b": 11.881, "c": 6.745}, "sites": [["Ra", "4c", 0.0218, 0.2125, 0], ["Ra", "4c", 0.2235, 0.5451, 0.1549], ["B", "4c", 0.0477, 0.7324, 0.4697], ["B", "4c", 0.1763, 0.2963, 0.5], ["B", "4c", 0.216, 0.7156, 0.6782], ["B", "4c", 0.232, 0.8121, 0.3431], ["B", "4c", 0.2571, 0.9851, 0.1334], ["O", "4c", 0.062, 0.2763, 0.418], ["O", "4c", 0.0923, 0.7193, 0.654], ["O", "4c", 0.1212, 0.7542, 0.3134], ["O", "4c", 0.1851, 0.2625, 0.7092], ["O", "4c", 0.1997, 0.4193, 0.4837], ["O", "4c", 0.2168, 0.9342, 0.3009], ["O", "4c", 0.2417, 0.7301, 0.8853], ["O", "4c", 0.2432, 0.0989, 0.0977], ["O", "4c", 0.2326, 0.3, 0.0496], ["I", "2a", 0, 0, 0.6393], ["I", "2b", 0, 0.5, -0.1325]], "relaxed_in": "r²SCAN", "starting_structure": "a guess, made by putting other elements into a known structure and scaling its cell"}, "ground_state": {"method": "r²SCAN", "program": "our DFT code", "energy_above_hull_meV_per_atom": 8, "magnetic_order": "none"}, "notes_on_the_results": {"notes": ["The defect's levels aren't settled, since at a charge of +1 a run didn't finish or didn't settle.", "The study goes on without counting those runs of the defect, so none of the numbers below is settled. As the Fermi level rises through the gap, the defect's charge goes from +3 to +2, then +1, then 0, then −1. (+3/+2) lies 0.10 eV above the valence-band top and 5.24 eV below the conduction-band bottom. (+2/+1) lies 1.03 eV above the valence-band top and 4.31 eV below the conduction-band bottom. (+1/0) lies 1.09 eV above the valence-band top and 4.25 eV below the conduction-band bottom. (0/−1) lies 1.69 eV above the valence-band top and 3.65 eV below the conduction-band bottom. A missing state could only deepen the acceptor level.", "At a charge of −1, it has 4 Ra at 3.12 to 3.54 Å, 5 O at 3.43 to 3.79 Å, 2 B at 3.44 Å and 1 I at 3.67 Å, and one I atom has moved 1.7 Å away from it. At a charge of 0, with one unpaired electron and 61% of the atoms' spin on one I, it has 4 O at 2.74 to 3.29 Å, 2 B at 3.34 Å and 1 I at 3.47 Å, and one I atom has moved 1.2 Å away from it. At a charge of +1, it has 2 I at 2.86 to 3.28 Å, 6 O at 2.98 to 3.45 Å, 2 B at 3.12 Å and 2 Ra at 3.30 Å. At a charge of +2, with one unpaired electron and 84% of the atoms' spin on three I, it has 2 O at 2.13 Å, and 4 O atoms have moved 0.7 Å off their sites. At a charge of +3, it has 2 O at 2.07 Å and 1 I at 2.95 Å, and 4 O atoms have moved 0.7 Å off their sites.", "Formation energy, not settled: 2.37 eV with the Fermi level in mid-gap (1.12 eV at the valence-band top and −0.30 eV at the conduction-band bottom), under the conditions of growth that favour the defect most, with a chemical potential, counted from the element at 0 K, of −1.06 eV for I, in equilibrium with I₂ gas at 1000 K and 1 bar. Under the conditions that favour it least, it costs 0.84 eV more. Where the energy is below zero, the defect would form until it had moved the Fermi level. These energies put the crystal 8 meV per atom above its competing phases of other formulas, which is within the functional's error, so it is taken as level with them, which narrows the chemical potentials' range or fixes them.", "At a charge of 0 the defect can capture an electron from the conduction-band bottom, which frees 3.65 eV. Its luminescence isn't settled, since its levels aren't, so these numbers are only for information. The atoms then move, by 15.7 amu^½ Å in mass-weighted distance, and give 1.20 eV to phonons, so the emission peaks at 2.45 eV. Of that relaxation, 0.32 eV is the correction for the cell's size, mostly for the ions' polarisation beyond it. The motion and its forces are only those within the cell. By the forces that set off that motion, the phonons' mean energy is 65 meV, and so the Huang–Rhys factor is 18. That makes the band 0.66 eV wide at half its height in the cold, and 0.71 eV at 300 K. The two states' parabolas cross 1.3 eV up, which is the classical barrier to capture without light. Any error in HSE06's gap passes into these energies.", "At a charge of +1 at least one starting structure didn't settle, or rearranged the whole cell, and is left out. That near the valence-band top, and at so high a charge, (+3/+2) may not lie in the gap at all, given the error of the correction for the cell's size. The search stops at a charge of +3, though the defect has more electrons to lose. So a level may be missing, and the formation energy too high where the Fermi level is low.", "The remaining notes are on the crystal's structure and ground state.", "The crystal's relaxation moved far from the starting structure.", "The ground state's band edges weren't searched for again with spin–orbit coupling, so its gap with that may be too wide."]}, "run_times": {"this_property": ["Our DFT code, r²SCAN single point (68 atoms, 12 k-points): 42 s on 16 vCPUs (Intel Xeon).", "Our DFT code, HSE06 single point with band energies (68 atoms, 4 k-points, bands at 1 k-point): 6.4 min on 32 vCPUs (Intel Xeon).", "Our DFT code, r²SCAN single point with band energies (68 atoms, 45 k-points, bands at 4 k-points): 2.2 min on 16 vCPUs (Intel Xeon).", "Our DFT code, r²SCAN DFPT Γ-point phonons, permittivity and Born charges with their ground state (68 atoms, 12 k-points, 96-point k-mesh for the field's response in a reduced basis): 90 min on 32 vCPUs (Intel Xeon).", "pydefect, finite-size charge corrections, 33 runs: 2 to 3 s each on 4 vCPUs, summing to 73 s.", "Its runs, timed or not, include those on the perfect crystal, and any on an element, but not those behind its hull of competing phases."]}}